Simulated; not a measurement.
{"formula": "Ni2SnTe2", "space_group": "P6_3/mmc", "property": "Mössbauer parameters", "of": {"nucleus": "119Sn"}, "method": {"name": "r²SCAN+rVV10", "program": "dft", "known_error": "In our tests its isomer shifts missed 27 measured ones by 0.12 mm/s on average, and its splittings were typically a quarter off, and too large for tin(II)."}, "notes": ["The parameters are for atoms at rest. Velocities are for the γ ray of 23.87 keV. The splitting has the sign of eQVzz, for the excited level's tabulated quadrupole moment Q of −132 mb (Stone, IAEA, INDC(NDS)-0833, 2021).", "The isomer shift is against CaSnO₃ or SnO₂, from the density at the nucleus by a straight line that is fitted to the measured shifts of 27 sites. How well it ranks similar crystals hasn't been tested.", "Spin–orbit coupling is left out, which can move the gradients at and beside Sn and Te. In our tests it moved some heavy elements' by next to nothing, and Bi's in Bi₂Se₃ by over half."], "values": {"sites": {"Sn": {"isomer_shift_mm_per_s": 1.95, "quadrupole_splitting_mm_per_s": -1.2, "Vzz_1e21_V_per_m2": 14.5, "asymmetry": 0, "Vzz_axis": "along c"}}}, "structure": {"cell": {"a": 3.866, "c": 15.957}, "sites": [["Ni", "4e", 0, 0, 0.1665], ["Sn", "2c", "1/3", "2/3", 0.25], ["Te", "4f", "1/3", "2/3", 0.5909]], "relaxed_in": "r²SCAN+rVV10", "starting_structure": "a calculated one, made by putting other elements into a structure from the Materials Project or the Crystallography Open Database and relaxing it with the learned potential PET-OMat"}, "ground_state": {"method": "r²SCAN+rVV10", "program": "dft", "energy_above_hull_meV_per_atom": 0, "magnetic_order": "none"}, "notes_on_the_results": {"notes": ["By Löwdin's projections, Sn's valence shell holds 1.58 s and 2.73 p electrons, of which the p orbital along the axis of Vzz holds 0.82 electrons, and the two across it 0.96 each on average. These counts move charge from anions to cations, so they compare only between sites with like neighbours, and to about 0.03 electron. In our tests an imbalance of under 0.2 electron followed the gradient poorly. In a few test crystals an s electron was worth about +3.6 mm/s of shift, and a p electron −0.4."]}, "run_times": {"this_property": ["r²SCAN+rVV10 single point with electric field gradients, 2 runs (10 atoms): 14 s (1,156 k-points) and 17 s (2,646 k-points) on 16 vCPUs (AMD EPYC).", "r²SCAN+rVV10 single point (10 atoms, 676 k-points): 33 s on 4 vCPUs (AMD EPYC).", "Together these used 10 vCPU-minutes."]}}